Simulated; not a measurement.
{"film": "amorphous Ga–Zn oxide (Ga:Zn = 1:2)", "defect": "one H in an oxygen vacancy", "method": "Plane-wave PAW DFT in VASP 6.6.1, with the potentials In_d, Ga_d_GW, Zn, O and H, at 450 eV, in a periodic amorphous cell of about 72 metal atoms, made self-consistent at the one k-point (¼, ¼, ¼). Each run begins with a rough one in PBEsol, which in a charged cell gives a BRMIX warning, as it starts from neutral atoms. Every run is a single point at a structure that r²SCAN relaxed in our DFT code, in a cell that a learned potential had quenched. A defect's structure is a minimum from a search about one site. It needn't be the lowest there, nor its charge the stable one. The cell has one defect for about 100 O, and a uniform background cancels any charge. Its O are matched to the perfect film's by the least movement, which also names any vacant site, and a distance from the defect is from the nearest of that site and its H. r²SCAN and LAK are meta-GGAs, and HSE06 is a screened hybrid. A shift is a core electron's binding energy, as XPS sees it, less its element's mean in the perfect cell. An initial-state shift has no hole, and is that of the depth of r²SCAN's 1s level, for the metals too. A shift with the hole comes from the cost in total energy of taking an electron from one atom's O 1s, In 3d, Ga 2p or Zn 2p shell and out of the cell, while the valence electrons relax, without spin, and the atoms and the other core electrons are held. That cost less the 1s level's depth is set against its mean over eight O, or two atoms of that metal, drawn at random from the perfect cell, and the difference is added to the initial-state shift. A defect's cell is aligned with the perfect one on the levels of the half of the atoms that lie furthest from the defect. The atoms described are any hydroxyl's O, the nearest metal to any H on metal and, where electrons are trapped, the nearby metal or pair of metals whose spheres gain most s electrons in r²SCAN. Beside an H, those must also match the metals that hold the electrons in our DFT code. If that leaves no O or no metal, the most changed one is added, which is that within 4 Å whose 1s level the defect moves most, up or down. In, Ga and Zn count as bonded to O within 2.65, 2.35 and 2.5 Å, and to H within 2.45, 2.2 and 2.25, and H to O within 1.3.", "film's_making": "The film is modelled by 7 cubic, periodic and stoichiometric cells of 156 atoms, with no surface and no hydrogen of their own. A learned potential cooled each from a melt, at 30 K/ps from 1,900 to 700 K, at no pressure. Most compositions were cooled more slowly, but those like this one then tend to crystallise. 1 more of this film's cells was dropped for beginning to crystallise. r²SCAN relaxed the cells to zero pressure, though a cube keeps a shear stress of about 1 GPa, and aged them: it put a vacancy (neutral, and +2) or a proton at each O, or a hydride beside each metal atom, relaxed, undid that and relaxed again, and kept any form that was over 0.04 eV lower with no O–O or metal–metal bond. A wider search can still find lower ones. A sputtered or ALD film isn't made so, and its structure may differ.", "known_errors": "An initial-state shift can have the wrong sign beside a defect: in our first 450 or so defects, r²SCAN's hole added 0.4 to 1.0 eV at a hydroxyl, and took 0.3 to 1.0 eV from a metal with trapped electrons, 0.2 ± 0.1 from a hydride's metal and 0.1 ± 0.2 from an O beside a vacancy. Beside a charged defect that was alone, with no free carriers, the shifts would be roughly 0.2 eV higher for each positive charge and lower for each negative one, which can be 100% of them, and that isn't added. The few drawn atoms leave the zero of the shifts with a hole unsure by about 0.04 eV, or 8% of a shift of 0.5 eV. In five defects' cells, a cutoff of 600 eV or four k-points moved r²SCAN's shifts by at most 0.01 eV, or 2% of their mean size. Between gases, such shifts were within about 5% of those of PySCF with all electrons, though each metal had only two or three gases. No larger cell was tried, and no second code has repeated a film.", "lab_check": "Against hydroxyls' measured O 1s shifts in eight crystalline hydroxides and oxyhydroxides, r²SCAN's were 14% (0.16 eV) off on average, mostly too small, which passes our bar of 25%. LAK's and HSE06's were 12% off. In amorphous InGaZnO₄, ZnGa₂O₄ and ZnAl₂O₄, seven separations of O 1s from a metal's line, less the same in that metal's own oxide, were 92% (0.23 eV) off in r²SCAN, which misses that bar, though the sources themselves scatter by 0.1 to 0.3 eV. The shifts of metal–metal bonds in GaSe and InSe had the right sign and were 33% too small, but are too few for a test. No shift at a vacancy or a hydride was checked.", "series": "XPS shifts: single H atoms in oxygen vacancies in amorphous Ga–Zn oxide (Ga:Zn = 1:2)", "cell": {"name": "cell 6, site 147", "atoms_with_no_defect": "Ga24 Zn48 O84", "side_Å": 12.54, "film's_density_g/cm³": 5.14}, "charge": "−1", "hydrogen_is": "H on metal", "metals_about_the_vacant_site_in_the_perfect_film": "GaZn2", "atoms_within_4_Å_of_the_defect_or_described_below,_by_their_numbers_in_this_cell,_xyz_in_Å": "the vacant site: -0.28 -0.04 -0.48; H 155: 0.00 0.00 0.00; Zn 35: -1.45 0.27 -0.97; Zn 32: -0.42 0.46 1.47; O 125: -0.12 -0.52 -2.43; O 92: 1.74 -1.75 -0.15; O 135: -2.19 1.23 0.85; Ga 21: 0.90 -2.08 -1.82; O 152: -2.88 -1.01 -0.86; Ga 4: 2.77 -0.21 0.31; O 94: 2.39 1.55 -0.24; O 114: 0.01 2.32 2.00; O 110: -0.64 -0.73 2.98; O 84: -2.37 1.73 -2.04; Zn 55: 1.23 2.88 0.55; O 142: -0.82 -3.01 -1.61; O 96: 2.45 -0.16 2.11; Ga 16: -2.53 -2.60 -0.03; Zn 57: -0.77 2.65 -2.62; O 128: -0.41 3.47 -0.36; Zn 48: 0.77 0.52 -3.81; Ga 7: -1.64 2.99 1.00; Zn 26: -1.09 -2.05 -3.33; Zn 44: 1.32 -1.29 3.18; O 102: 1.21 2.38 -2.94; Zn 34: -3.58 0.09 1.49; O 108: -1.32 -3.52 1.02; Ga 5: 2.73 1.94 -2.00; O 151: 2.88 0.25 -2.75; Ga 0: 1.92 -3.31 0.89; Zn 61: -1.54 -2.51 2.67; Zn 45: 2.17 -2.91 -3.65", "about_this_form": ["Its H is bonded as at charge +1, and metals nearby trap the two further electrons. Except in Ga-rich films with no In, such forms nearly always lie over their site's form at +1 in HSE06, even with the Fermi level at the conduction edge."], "atoms": [{"line": "O 1s of atom 125", "is": "the most changed O within 4 Å", "neighbours_(and_how_many_O_each_metal_has)": "Zn at 1.94 Å (5 O), Ga at 1.96 Å (3 O), Zn at 2.02 Å (4 O), Zn at 2.13 Å (4 O)", "from_the_defect_Å": 2.02, "in_the_perfect_film": "Ga at 1.88 Å (4 O), Zn at 1.96 Å (4 O), Zn at 2.00 Å (5 O), Zn at 2.02 Å (4 O)", "moved_from_there_Å": 1.39, "initial-state_shift_in_r²SCAN_eV": -0.23, "of_which_the_change_from_the_perfect_film_eV": -0.63, "shift_with_the_hole_eV": {"r²SCAN": -0.57, "LAK": -0.61, "HSE06": -0.62}}, {"line": "Zn 2p of atom 32", "is": "the nearest metal to an H on metal", "neighbours": "O at 1.94, 1.98 and 2.02 Å; H at 1.60 Å; nearest metal Zn at 2.65 Å", "from_the_defect_Å": 1.6, "in_the_perfect_film": "O at 1.94, 1.94, 1.99 and 2.05 Å; nearest metal Zn at 2.82 Å", "moved_from_there_Å": 0.08, "initial-state_shift_in_r²SCAN_eV": 0.5, "of_which_the_change_from_the_perfect_film_eV": 0.33, "shift_with_the_hole_eV": {"r²SCAN": 0.13, "LAK": 0.08, "HSE06": 0.08}}, {"line": "Ga 2p of atom 21", "is": "a metal with a share of the trapped electrons", "neighbours": "O at 1.90, 1.96 and 1.97 Å; nearest metal Zn at 2.38 Å", "from_the_defect_Å": 2.71, "in_the_perfect_film": "O at 1.81, 1.84, 1.87 and 1.88 Å; nearest metal Zn at 2.68 Å", "moved_from_there_Å": 0.96, "s_electrons_gained_in_r²SCAN": 0.13, "initial-state_shift_in_r²SCAN_eV": -0.08, "of_which_the_change_from_the_perfect_film_eV": -0.21, "shift_with_the_hole_eV": {"r²SCAN": -0.54, "LAK": -0.55, "HSE06": -0.6}}, {"line": "Zn 2p of atom 45", "is": "a metal with a share of the trapped electrons", "neighbours": "O at 1.92, 2.02 and 2.26 Å; nearest metal Ga at 2.38 Å", "from_the_defect_Å": 4.93, "in_the_perfect_film": "O at 1.92, 1.95, 2.02 and 2.10 Å; nearest metal Zn at 2.85 Å", "moved_from_there_Å": 0.19, "s_electrons_gained_in_r²SCAN": 0.11, "initial-state_shift_in_r²SCAN_eV": 0.41, "of_which_the_change_from_the_perfect_film_eV": 0.47, "shift_with_the_hole_eV": {"r²SCAN": -0.21, "LAK": -0.26, "HSE06": -0.32}}], "other_atoms_within_4_Å": {"columns": "the atom (and its neighbours), its distance from the defect in Å, its initial-state shift in r²SCAN, and the change in that from the perfect film, in eV", "rows": ["Zn 35 (4 O and 1 H, was 4 O) 1.30 0.08 0.37", "O 92 (Ga3) 2.47 0.39 -0.28", "O 135 (GaZn3) 2.65 -0.63 -0.31", "O 152 (GaZn2) 2.79 -0.62 -0.06", "Ga 4 (4 O) 2.80 0.37 -0.10", "O 94 (Ga2Zn) 2.86 0.29 -0.01", "O 114 (GaZn3) 3.06 -0.10 -0.10", "O 110 (GaZn3) 3.13 0.47 -0.01", "O 84 (GaZn3) 3.15 0.13 -0.23", "Zn 55 (4 O) 3.18 -0.07 -0.04", "O 142 (GaZn2, was Ga2Zn2) 3.22 -0.41 -0.46", "O 96 (GaZn2) 3.24 0.06 -0.04", "Ga 16 (4 O, was 5 O) 3.43 -0.07 -0.13", "Zn 57 (5 O) 3.47 0.04 0.06", "O 128 (GaZn3) 3.51 -0.26 -0.19", "Zn 48 (5 O) 3.54 -0.13 0.00", "Ga 7 (5 O) 3.55 -0.16 -0.14", "Zn 26 (4 O) 3.58 -0.01 -0.10", "Zn 44 (4 O) 3.68 -0.23 -0.01", "O 102 (GaZn3) 3.76 -0.03 -0.03", "Zn 34 (4 O) 3.84 -0.43 -0.10", "O 108 (Ga2Zn) 3.90 -0.16 -0.05", "Ga 5 (4 O) 3.90 -0.16 0.08", "O 151 (Ga2Zn2) 3.91 -0.29 0.05", "Ga 0 (4 O) 3.93 -0.01 -0.03", "Zn 61 (4 O) 3.97 0.17 0.02"]}, "initial-state_shifts_in_r²SCAN_of_the_cell's_83_O": {"mean_change_from_the_perfect_film_of_the_14_within_4_Å_eV": -0.17, "greatest_eV": {"here": 0.85, "at_the_same_sites_in_the_perfect_film": 0.89}, "number_over_+0.8_eV": {"here": 2, "at_the_same_sites_in_the_perfect_film": 1}}, "rough_addition_to_the_shifts_beside_the_defect_if_it_were_alone,_with_no_background_or_free_carriers,_as_a_point_charge_in_the_film's_calculated_static_permittivity_eV": -0.26, "mean_seconds_for_one_hole_on_16_vCPUs,_with_the_last_two_starting_from_r²SCAN's_orbitals": {"the start in PBEsol": 222, "r²SCAN": 282, "LAK": 296, "HSE06": 2246}, "run_times": ["r²SCAN ground state, with core levels and field gradients, in VASP, 2 runs (156 atoms): 447 to 522 s each on 16 vCPUs (AMD EPYC).", "single points with a core hole in r²SCAN, then LAK, then HSE06, in VASP, 4 runs (156 atoms): 2,675 to 3,276 s each on 16 vCPUs (AMD EPYC, Intel Xeon).", "LAK ground state, with core levels and field gradients, in VASP (156 atoms): 545 s on 16 vCPUs (AMD EPYC).", "HSE06 ground state, with core levels and field gradients, in VASP (156 atoms): 3,152 s on 16 vCPUs (Intel Xeon)."]}